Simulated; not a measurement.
{"molecule": "ScCp2(SH)", "what": "How bis(cyclopentadienyl)(sulfanyl)scandium ionises, takes up an electron and breaks into ions, in the gas", "formula": "C10H11SSc", "ligands": {"Cp": "cyclopentadienyl", "SH": "sulfanyl"}, "about": "Each species is calculated as one molecule in vacuum, in its lowest form found. Molecules are chosen to fill series, and some have never been made.", "series": ["The ions of MCp2(SH), in the gas", "The ions of ScCp2X, in the gas", "The ions of ScCp₃₋ₙ(SH)ₙ, in the gas", "Ions by the loss of Cp from MCp2(SH), in the gas", "Ions by the loss of Cp from ScCp2X, in the gas", "Ions by the loss of SH from MCp2(SH), in the gas", "Ions by the loss of X from ScCp2X, in the gas"], "method": {"program": "PySCF 2.15.1, with density fitting. Our own code converges most of its orbitals, by direct minimisation, moves the atoms, and does some of its sums in a faster order.", "structures": "Relaxed in ωB97X-D3(BJ) and def2-TZVP (def2-SVP on C and H past 12 atoms), with core potentials beyond Kr, and with diffuse s and p functions for an anion. Differences of its forces gave the harmonic vibrations. Hirshfeld's charges and spins rest on spherical, spin-restricted Hartree–Fock atoms in their ground configurations, with fractional fillings.", "search": "A neutral's shapes, conformers and spins were searched with the learned potential OrbMol-v2, and then with DFT. Each ion was relaxed in its likely spins, first in def2-SVP, from the neutral's structure, from forms that the potential proposed and, with up to 8 atoms, from stretched and bent ones. It's the lowest form that any start reached, even if its bonds changed. Other isomers weren't searched for, and may lie lower. For ScCp(SH)⁻, a low form with other bonds that the search had passed over was then tried in ωB97M-V. Whatever its spin, such a further form is given only if, with the shared terms, it's over 0.05 eV below the first in ωB97M-V, and below it in another functional too.", "energies": "Differences of single points on those structures, with all electrons and scalar relativity (X2C), in x2c-TZVPPall with diffuse s, p and d functions (on H, x2c-TZVPall with a diffuse s). Each electronic state is the lowest found in ωB97X-D3(BJ), and the other methods start from it. Open shells are unrestricted, and so is a singlet where that was found to lower it. The main method is ωB97M-V, whose VV10 term is added after convergence, and B2GP-PLYP is a double hybrid. Each species has the spin that is lowest in ωB97M-V, unless all three other functionals put another lower. PBE0, and r²SCAN more so, tend to spread a hole or an extra electron too widely, which makes such ions too stable. An anion counts only if it holds its electron, in ωB97M-V and at its own structure, since the energy of one that doesn't depends on the basis.", "shared_terms": "Every method's value includes the same spin–orbit shift, from two-component X2C with Boettger's screening, in a split-valence basis, with 30% exact and 70% non-collinear Slater exchange, whose spin part is scaled where a transition metal's spin would otherwise change. In tests that scaling itself lowered a state by up to 0.14 eV (2% of an ionisation energy), and which states had it isn't recorded. The shift can also miss much of a degenerate level's lowering, which matters most in small radicals of heavy metals. Adiabatic values and thresholds are for 0 K, with the same unscaled zero-point energies. Vertical ones have none. An affinity is positive where the anion lies below the neutral.", "neutrals_whose_search_was_refined_in_PBE0-D3(BJ)_in_dft": ["ScCp2(SH)", "Cp", "ScCp2", "SH"]}, "checks_against_measurements": ["On 24 measured vertical ionisation energies of transition metals' compounds (d⁰ and d¹⁰ halides and oxides, metallocenes and two carbonyls), ωB97M-V is off by a mean of 0.22 eV (2.3%), which passes the limit of 5% that was set beforehand, as do its trends. It had no case like this one, so this counts as unchecked.", "On 23 measured adiabatic ionisation energies of transition metals' compounds (small oxides, carbonyls, Cp compounds and three monofluorides), ωB97M-V is off by a mean of 0.22 eV (2.9%), which passes the limit of 5% that was set beforehand, as do its trends. It had no case like this one, so this counts as unchecked.", "On 36 measured adiabatic electron affinities of transition metals' compounds (mostly oxides and carbonyls, with only two halides), ωB97M-V is off by a mean of 0.20 eV (9.8%), which passes the limit of 12% that was set beforehand, as do its trends. It had no case like this one, so this counts as unchecked.", "On 14 measured vertical detachment energies (two thirds of them of metal halides' closed-shell anions), ωB97M-V is off by a mean of 0.13 eV (2.7%), but that is too few to judge. It gave no value for 1 more. Its mean signed error is -2.0%, and its largest is 0.22 eV. Its differences between related molecules are 17% off, and 5 of the 5 that are clearly not zero have the right sign. The other methods' mean errors are PBE0-D3(BJ) 11.1% on 14, r²SCAN-D4 15.0% on 14, B2GP-PLYP-D3(BJ) 5.4% on 14, CCSD(T) 1.2% on 14.", "On 16 measured thresholds of dissociative ionisation (of halomethanes, three hydrides and three carbonyls), ωB97M-V is off by a mean of 0.25 eV (2.1%), which passes the limit of 3% that was set beforehand, as do its trends. It had no case like this one, so this counts as unchecked.", "Vertical affinities and the other thresholds have no check of their own."], "check_of_the_search": "120 of these molecules, of up to 25 atoms, were drawn at random and calculated again from other starts, with twice the search. Of 63 main-group ones, 59 kept their ionisation energies and adiabatic affinity within 0.05 eV (about 0.5% of an ionisation energy), and in 1 a value changed by over 0.2 eV or only one search found the ion. Of 57 with a transition metal, 54 kept their ionisation energies and adiabatic affinity within 0.05 eV (about 0.5% of an ionisation energy), and in none a value changed by over 0.2 eV or only one search found the ion.", "check_in_a_second_code": "Psi4 1.11 repeated ωB97M-V's single points for 56 small molecules drawn at random, from its own first guess and with no search for the electronic state. Of 99 adiabatic ionisation energies and affinities, 88 agree within 0.02 eV (about 0.2% of an ionisation energy, or 1% of an affinity), and 9 differ by over 0.1 eV. In 8 of those Psi4's total energies are the higher, as they would be if it stopped in a higher state. The median difference is 0.3 meV. ", "doubts": ["Some of these results are doubtful; see the notes after them."], "ionisation": {"vertical_ionisation_energy": {"eV": {"ωB97M-V": 8.51, "PBE0-D3(BJ)": 8.22, "r²SCAN-D4": 8.06, "B2GP-PLYP-D3(BJ)": 8.44}, "agreement": "They agree on its sign, and span 0.45 eV (5% of ωB97M-V's).", "of_which_eV": {"spin–orbit": 0.0}}, "adiabatic_ionisation_energy": {"eV": {"ωB97M-V": 7.9, "PBE0-D3(BJ)": 7.66, "r²SCAN-D4": 7.62, "B2GP-PLYP-D3(BJ)": 7.79}, "agreement": "They agree on its sign, and span 0.28 eV (4% of ωB97M-V's).", "of_which_eV": {"zero-point": -0.03, "spin–orbit": 0.0}}, "the_ion's_relaxation_from_the_neutral's_structure_in_ωB97M-V_eV": -0.59, "the_orbital_that_is_emptied_in_ωB97M-V": {"percent_on": {"S 3p": 84, "Sc 3d": 10}, "rms_radius_Å": 1.6, "without_that_electron_it_is_a": "doublet"}}, "attachment": {"vertical_electron_affinity": {"eV": {"ωB97M-V": 0.32, "PBE0-D3(BJ)": 0.33, "r²SCAN-D4": 0.39, "B2GP-PLYP-D3(BJ)": 0.2}, "agreement": "They agree on its sign, and span 0.19 eV (59% of ωB97M-V's).", "of_which_eV": {"spin–orbit": 0.0}}, "adiabatic_electron_affinity": {"eV": {"ωB97M-V": 0.6, "PBE0-D3(BJ)": 0.57, "r²SCAN-D4": 0.65, "B2GP-PLYP-D3(BJ)": 0.44}, "agreement": "They agree on its sign, and span 0.21 eV (35% of ωB97M-V's).", "of_which_eV": {"zero-point": 0.1, "spin–orbit": 0.0}}, "anion's_vertical_detachment_energy": {"eV": {"ωB97M-V": 0.61, "PBE0-D3(BJ)": 0.59, "r²SCAN-D4": 0.64, "B2GP-PLYP-D3(BJ)": 0.45}, "agreement": "They agree on its sign, and span 0.19 eV (31% of ωB97M-V's).", "of_which_eV": {"spin–orbit": 0.0}}, "the_ion's_relaxation_from_the_neutral's_structure_in_ωB97M-V_eV": -0.19, "the_extra_electron's_orbital_in_the_relaxed_anion_in_ωB97M-V": {"percent_on": {"Sc 3d": 63, "C 2p": 12, "Sc 4s": 11, "beyond the free atoms' filled and partly filled shells": 13}, "rms_radius_Å": 1.7, "without_that_electron_it_is_a": "singlet"}}, "breaking": {"a_threshold_is": "The least energy that an electron has to bring, for two parts at rest in their lowest forms. An ion can appear later than that, since no barrier or rate of breaking is calculated, and attachment happens only at the molecule's resonances, which aren't calculated either. A negative threshold means that the step gives out energy. To break a bond into neutrals or an ion pair, an electron usually has to excite the molecule first, which can take several eV more than the energy given. Only the breaks that are listed were calculated, and another, such as one within a ligand or the loss of H2 or HX, may need less.", "breaks": [{"parts": [{"species": "ScCp(SH)", "name": "(cyclopentadienyl)(sulfanyl)scandium", "spins": {"ScCp(SH)": "doublet", "ScCp(SH)⁺": "singlet", "ScCp(SH)⁻": "singlet"}, "in_ωB97M-V_eV": {"adiabatic ionisation energy": 5.97, "adiabatic electron affinity": 0.64}}, {"species": "Cp", "name": "cyclopentadienyl radical", "spins": {"Cp": "doublet", "Cp⁺": "triplet", "Cp⁻": "singlet"}, "in_ωB97M-V_eV": {"adiabatic ionisation energy": 8.32, "adiabatic electron affinity": 1.78}}], "thresholds": [{"bond dissociation energy at 0 K": "ScCp2(SH) → ScCp(SH) + Cp", "eV": {"ωB97M-V": 4.31, "PBE0-D3(BJ)": 4.27, "r²SCAN-D4": 4.25, "B2GP-PLYP-D3(BJ)": 4.66}, "agreement": "They agree on its sign, and span 0.41 eV (10% of ωB97M-V's).", "of_which_eV": {"zero-point": -0.27, "spin–orbit": 0.0}}, {"dissociative ionisation": "e⁻ + ScCp2(SH) → ScCp(SH)⁺ + Cp + 2 e⁻", "eV": {"ωB97M-V": 10.28, "PBE0-D3(BJ)": 10.17, "r²SCAN-D4": 10.11, "B2GP-PLYP-D3(BJ)": 10.47}, "agreement": "They agree on its sign, and span 0.36 eV (4% of ωB97M-V's).", "of_which_eV": {"zero-point": -0.2, "spin–orbit": 0.0}, "dissociation_energy_of_ScCp2(SH)⁺_into_these_in_ωB97M-V_eV": 2.38}, {"dissociative ionisation": "e⁻ + ScCp2(SH) → ScCp(SH) + Cp⁺ + 2 e⁻", "eV": {"ωB97M-V": 12.63, "PBE0-D3(BJ)": 12.52, "r²SCAN-D4": 12.45, "B2GP-PLYP-D3(BJ)": 12.84}, "agreement": "They agree on its sign, and span 0.39 eV (3% of ωB97M-V's).", "of_which_eV": {"zero-point": -0.19, "spin–orbit": 0.0}, "dissociation_energy_of_ScCp2(SH)⁺_into_these_in_ωB97M-V_eV": 4.73}, {"dissociative attachment": "e⁻ + ScCp2(SH) → ScCp(SH)⁻ + Cp", "eV": {"ωB97M-V": 3.67, "PBE0-D3(BJ)": 3.69, "r²SCAN-D4": 3.61, "B2GP-PLYP-D3(BJ)": 3.88}, "agreement": "They agree on its sign, and span 0.27 eV (7% of ωB97M-V's).", "of_which_eV": {"zero-point": -0.29, "spin–orbit": 0.0}, "dissociation_energy_of_ScCp2(SH)⁻_into_these_in_ωB97M-V_eV": 4.27}, {"dissociative attachment": "e⁻ + ScCp2(SH) → ScCp(SH) + Cp⁻", "eV": {"ωB97M-V": 2.53, "PBE0-D3(BJ)": 2.54, "r²SCAN-D4": 2.56, "B2GP-PLYP-D3(BJ)": 2.82}, "agreement": "They agree on its sign, and span 0.29 eV (11% of ωB97M-V's).", "of_which_eV": {"zero-point": -0.26, "spin–orbit": 0.0}, "dissociation_energy_of_ScCp2(SH)⁻_into_these_in_ωB97M-V_eV": 3.13}, {"ion pair": "e⁻ + ScCp2(SH) → ScCp(SH)⁺ + Cp⁻ + e⁻", "eV": {"ωB97M-V": 8.5, "PBE0-D3(BJ)": 8.44, "r²SCAN-D4": 8.42, "B2GP-PLYP-D3(BJ)": 8.63}, "agreement": "They agree on its sign, and span 0.21 eV (2% of ωB97M-V's).", "of_which_eV": {"zero-point": -0.2, "spin–orbit": 0.0}}]}, {"parts": [{"species": "ScCp2", "name": "bis(cyclopentadienyl)scandium", "spins": {"ScCp2": "doublet", "ScCp2⁺": "singlet", "ScCp2⁻": "triplet"}, "in_ωB97M-V_eV": {"adiabatic ionisation energy": 5.19, "adiabatic electron affinity": -0.15}}, {"species": "SH", "name": "sulfanyl radical", "spins": {"SH": "doublet", "SH⁺": "triplet", "SH⁻": "singlet"}, "in_ωB97M-V_eV": {"adiabatic ionisation energy": 10.39, "adiabatic electron affinity": 2.27}}], "thresholds": [{"bond dissociation energy at 0 K": "ScCp2(SH) → ScCp2 + SH", "eV": {"ωB97M-V": 3.78, "PBE0-D3(BJ)": 3.78, "r²SCAN-D4": 3.83, "B2GP-PLYP-D3(BJ)": 4.01}, "agreement": "They agree on its sign, and span 0.23 eV (6% of ωB97M-V's).", "of_which_eV": {"zero-point": -0.18, "spin–orbit": -0.03}}, {"dissociative ionisation": "e⁻ + ScCp2(SH) → ScCp2⁺ + SH + 2 e⁻", "eV": {"ωB97M-V": 8.97, "PBE0-D3(BJ)": 8.94, "r²SCAN-D4": 9.01, "B2GP-PLYP-D3(BJ)": 9.05}, "agreement": "They agree on its sign, and span 0.11 eV (1% of ωB97M-V's).", "of_which_eV": {"zero-point": -0.09, "spin–orbit": -0.03}, "dissociation_energy_of_ScCp2(SH)⁺_into_these_in_ωB97M-V_eV": 1.08}, {"dissociative ionisation": "e⁻ + ScCp2(SH) → ScCp2 + SH⁺ + 2 e⁻", "eV": {"ωB97M-V": 14.17, "PBE0-D3(BJ)": 14.14, "r²SCAN-D4": 14.21, "B2GP-PLYP-D3(BJ)": 14.3}, "agreement": "They agree on its sign, and span 0.16 eV (1% of ωB97M-V's).", "of_which_eV": {"zero-point": -0.19, "spin–orbit": 0.0}, "dissociation_energy_of_ScCp2(SH)⁺_into_these_in_ωB97M-V_eV": 6.27}, {"dissociative attachment": "e⁻ + ScCp2(SH) → ScCp2⁻ + SH", "eV": {"ωB97M-V": 3.94, "PBE0-D3(BJ)": 3.7, "r²SCAN-D4": 3.61, "B2GP-PLYP-D3(BJ)": 4.07}, "agreement": "They agree on its sign, and span 0.46 eV (12% of ωB97M-V's).", "of_which_eV": {"zero-point": -0.18, "spin–orbit": -0.03}, "dissociation_energy_of_ScCp2(SH)⁻_into_these_in_ωB97M-V_eV": 4.54}, {"dissociative attachment": "e⁻ + ScCp2(SH) → ScCp2 + SH⁻", "eV": {"ωB97M-V": 1.52, "PBE0-D3(BJ)": 1.59, "r²SCAN-D4": 1.63, "B2GP-PLYP-D3(BJ)": 1.83}, "agreement": "They agree on its sign, and span 0.31 eV (20% of ωB97M-V's).", "of_which_eV": {"zero-point": -0.18, "spin–orbit": 0.0}, "dissociation_energy_of_ScCp2(SH)⁻_into_these_in_ωB97M-V_eV": 2.12}, {"ion pair": "e⁻ + ScCp2(SH) → ScCp2⁺ + SH⁻ + e⁻", "eV": {"ωB97M-V": 6.71, "PBE0-D3(BJ)": 6.75, "r²SCAN-D4": 6.8, "B2GP-PLYP-D3(BJ)": 6.87}, "agreement": "They agree on its sign, and span 0.16 eV (2% of ωB97M-V's).", "of_which_eV": {"zero-point": -0.09, "spin–orbit": 0.0}}]}], "notes": ["In ωB97M-V the lowest dissociative ionisation here is e⁻ + ScCp2(SH) → ScCp2⁺ + SH + 2 e⁻, at 8.97 eV. It's the lowest in the other methods too.", "In ωB97M-V the lowest dissociative attachment here is e⁻ + ScCp2(SH) → ScCp2 + SH⁻, at 1.52 eV. It's the lowest in the other methods too."]}, "structures": [{"species": "ScCp2(SH)", "spin": "singlet", "in_ωB97X-D3(BJ)": {"parts": [{"part": "Sc", "count": 1, "Hirshfeld_charge_e": 0.4}, {"part": "Cp", "count": 2, "distances_Å": {"Sc–C": [2.43, 2.438, 2.441, 2.445, 2.452]}, "Hirshfeld_charge_e": -0.05}, {"part": "SH", "count": 1, "distances_Å": {"Sc–S": 2.43}, "Hirshfeld_charge_e": -0.29}], "angles_degrees": {"Cp–Sc–Cp": [137], "Cp–Sc–S": [108, 114]}, "zero_point_energy_eV": 4.9, "atoms_Å": "Sc 0.000 0.000 0.000; C 0.340 2.395 0.329; C 1.444 1.726 0.917; C 2.175 1.095 -0.123; C 1.516 1.366 -1.347; C 0.384 2.173 -1.069; H -0.427 2.964 0.858; H 1.691 1.702 1.979; H 3.079 0.498 -0.001; H 1.820 1.011 -2.334; H -0.338 2.538 -1.798; C 1.260 -1.546 1.421; C 1.052 -2.192 0.177; C -0.342 -2.419 0.030; C -0.993 -1.904 1.176; C -0.003 -1.356 2.033; H 2.220 -1.231 1.827; H 1.828 -2.472 -0.537; H -0.829 -2.887 -0.827; H -2.067 -1.907 1.360; H -0.183 -0.877 2.997; S -2.124 0.332 -1.132; H -2.732 -0.838 -0.895"}}, {"species": "ScCp2(SH)⁺", "spin": "doublet", "⟨S²⟩_in_ωB97M-V": 0.76, "starts_relaxed": {"by the learned potential": 30, "by DFT": 3}, "in_ωB97X-D3(BJ)": {"parts": [{"part": "Sc", "count": 1, "Hirshfeld_charge_e": 0.47, "Hirshfeld_spin": 0.0}, {"part": "Cp", "count": 1, "distances_Å": {"Sc–C": [2.4, 2.4, 2.401, 2.403, 2.406]}, "Hirshfeld_charge_e": 0.14, "Hirshfeld_spin": 0.05}, {"part": "Cp", "count": 1, "distances_Å": {"Sc–C": [2.429, 2.432, 2.438, 2.444, 2.453]}, "Hirshfeld_charge_e": 0.23, "Hirshfeld_spin": 0.28}, {"part": "SH", "count": 1, "distances_Å": {"Sc–S": 2.512}, "Hirshfeld_charge_e": 0.16, "Hirshfeld_spin": 0.67}], "angles_degrees": {"Cp–Sc–Cp": [141], "Cp–Sc–S": [99, 120]}, "zero_point_energy_eV": 4.872, "atoms_Å": "Sc 0.000 0.000 0.000; C 0.457 2.356 0.078; C 1.599 1.693 0.593; C 2.172 0.927 -0.458; C 1.379 1.111 -1.620; C 0.319 1.997 -1.292; H -0.200 3.031 0.629; H 1.983 1.774 1.611; H 3.078 0.323 -0.389; H 1.566 0.668 -2.600; H -0.451 2.362 -1.973; C 1.109 -1.599 1.454; C 1.154 -2.137 0.124; C -0.162 -2.423 -0.277; C -1.041 -2.072 0.799; C -0.234 -1.554 1.864; H 1.973 -1.296 2.047; H 2.057 -2.317 -0.460; H -0.464 -2.869 -1.226; H -2.100 -2.325 0.870; H -0.604 -1.213 2.833; S -2.502 0.168 -0.146; H -2.583 -0.453 -1.340"}}, {"species": "ScCp2(SH)⁻", "spin": "doublet", "⟨S²⟩_in_ωB97M-V": 0.75, "starts_relaxed": {"by the learned potential": 30, "by DFT": 3}, "in_ωB97X-D3(BJ)": {"parts": [{"part": "Sc", "count": 1, "Hirshfeld_charge_e": 0.21, "Hirshfeld_spin": 0.73}, {"part": "Cp", "count": 2, "distances_Å": {"Sc–C": [2.474, 2.493, 2.496, 2.53, 2.533]}, "Hirshfeld_charge_e": -0.41, "Hirshfeld_spin": 0.13}, {"part": "SH", "count": 1, "distances_Å": {"Sc–S": 2.557}, "Hirshfeld_charge_e": -0.41, "Hirshfeld_spin": 0.01}], "angles_degrees": {"Cp–Sc–Cp": [136], "Cp–Sc–S": [110, 114]}, "zero_point_energy_eV": 4.802, "atoms_Å": "Sc 0.000 0.000 0.000; C -1.596 -0.900 1.744; C -1.426 0.471 2.040; C -0.070 0.685 2.400; C 0.593 -0.571 2.333; C -0.348 -1.553 1.919; H -2.514 -1.366 1.381; H -2.190 1.244 1.945; H 0.377 1.638 2.689; H 1.648 -0.748 2.549; H -0.152 -2.618 1.779; C 1.812 1.242 -1.165; C 1.232 0.348 -2.107; C 1.534 -0.981 -1.705; C 2.304 -0.907 -0.518; C 2.477 0.459 -0.187; H 1.761 2.331 -1.194; H 0.626 0.633 -2.968; H 1.222 -1.894 -2.215; H 2.662 -1.757 0.067; H 2.995 0.843 0.694; S -1.981 0.537 -1.526; H -2.989 0.460 -0.645"}}], "notes_on_the_results": {"doubts": ["The methods disagree on the spin of ScCp(SH)⁻: the triplet is lower in PBE0-D3(BJ) and r²SCAN-D4, by up to 0.05 eV. The relaxed ScCp(SH)⁻ is taken as the singlet in every method.", "The singlet of ScCp2⁻ lies too close to its triplet to be sure of its spin."]}, "run_times": ["ωB97X-D3(BJ) relaxations of a neutral species, with its vibrations, and its single points in four functionals and with spin–orbit coupling, and its ions at that structure, its Hartree–Fock orbitals and its dipole in small fields, in PySCF, 2 runs (21 to 23 atoms): 1,344 to 1,761 s each on 16 vCPUs (AMD EPYC).", "search over the ions' shapes, conformers and spins, with the learned potential OrbMol-v2, 4 runs (10 to 23 atoms): 28 to 223 s each on 4 vCPUs (AMD EPYC).", "ωB97X-D3(BJ) relaxations of a cation, with its vibrations, and its single points in four functionals and with spin–orbit coupling, in PySCF, 2 runs (21 to 23 atoms): 1,073 to 1,813 s each on 16 vCPUs (AMD EPYC).", "ωB97X-D3(BJ) relaxations of an anion, with its vibrations, and its single points in four functionals and with spin–orbit coupling, in PySCF, 2 runs (21 to 23 atoms): 2,262 to 2,698 s each on 16 vCPUs (AMD EPYC).", "search over shapes, conformers and spins, with the learned potential OrbMol-v2 (13 atoms): 35 s on 4 vCPUs (AMD EPYC).", "ωB97X-D3(BJ) relaxations of a neutral species, with its vibrations, and its single points in four functionals and with spin–orbit coupling, and its ions at that structure, its Hartree–Fock orbitals and its dipole in small fields, in PySCF (13 atoms): 1,977 s on 8 vCPUs (AMD EPYC).", "ωB97X-D3(BJ) relaxations of a cation, with its vibrations, and its single points in four functionals and with spin–orbit coupling, in PySCF (13 atoms): 528 s on 8 vCPUs (AMD EPYC).", "ωB97X-D3(BJ) relaxations of an anion, with its vibrations, and its single points in four functionals and with spin–orbit coupling, in PySCF (13 atoms): 1,358 s on 8 vCPUs (AMD EPYC).", "ωB97X-D3(BJ) relaxations of an anion, with its vibrations, and its single points in four functionals and with spin–orbit coupling, in PySCF, 3 runs (2 to 13 atoms): 28 to 932 s each on 4 vCPUs (AMD EPYC).", "ωB97X-D3(BJ) relaxations of a neutral species, with its vibrations, and its single points in four functionals and with spin–orbit coupling, and its ions at that structure, its Hartree–Fock orbitals and its dipole in small fields, in PySCF, 2 runs (2 to 10 atoms): 40 to 519 s each on 4 vCPUs (AMD EPYC).", "ωB97X-D3(BJ) relaxations of a cation, with its vibrations, and its single points in four functionals and with spin–orbit coupling, in PySCF, 2 runs (2 to 10 atoms): 25 to 537 s each on 4 vCPUs (AMD EPYC)."]}